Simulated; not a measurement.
{"formula": "Na5Tm4Si4O16F", "space_group": "I-4", "property": "phonon spectrum", "method": {"name": "harmonic phonons by finite displacements in r²SCAN", "program": "Our DFT code for the forces and phonopy 4.13 for the interpolation, with our own scripts for the force constants and sums", "known_error": "In our tests of r²SCAN on insulators without moments, the highest optical frequency at Γ, without any longitudinal shift, was typically 1.3% from the measured one (91 crystals) and the entropy at 298 K 1.2% (62), with nine in ten within about 6 and 4%, but one soft polar mode was 30% too low."}, "notes": ["The force constants are from frozen waves at 4 distinct wavevectors, on a superlattice that is at least 10 Å across.", "The LO–TO splitting is from Born charges and ε∞ found by perturbation theory in our DFT code with r²SCAN.", "The optical frequencies at Γ are without the shift of the longitudinal modes.", "The sums over the modes are given whether or not the crystal survives to each temperature, and leave out anharmonicity and thermal expansion.", "The sums also lack the part of the 4f electrons that are held in the core.", "An instability between the calculated wavevectors could be missed, as could a weak one to a uniform strain.", "The Debye temperature is that of a Debye spectrum with the same mean frequency, and can lie far from the usual one, which rests on the sound waves.", "The dispersion's lines are in the reciprocal axes of the conventional cell, and run from Γ up to the wave that doubles the primitive cell. A point with * is interpolated, which is least sure for the lowest branches, and can make a real mode imaginary. At ζ = 0 the longitudinal modes have their shift for that direction.", "Wavevectors q are in the reciprocal axes of the conventional cell. After ≡ comes the shortest equivalent one.", "Our tests of these vibrations against measurement had no crystal with a partly filled 4f shell in the core.", "The remaining notes are on the crystal's structure and ground state.", "Tm is calculated as trivalent, with its 4f electrons held in the core, so their moment and levels are left out. Its PAW file is pslibrary's, regenerated with an added f projector that was set by agreement with VASP.", "Tm's empty 4f level may really lie below the conduction band, and narrow the gap.", "The gap in r²SCAN is usually too narrow, unless a real 4f level lies inside it."], "structure": {"cell": {"a": 11.402, "c": 5.354}, "sites": [["Na", "2a", 0, 0, 0], ["Na", "8g", 0.0894, 0.3949, 0.4917], ["Tm", "8g", 0.115, 0.8187, 0.4755], ["Si", "8g", 0.1045, 0.2468, 0.9883], ["O", "8g", 0.0329, 0.205, 0.7405], ["O", "8g", 0.0489, 0.1851, 0.2347], ["O", "8g", 0.1112, 0.3886, 0.0151], ["O", "8g", 0.204, 0.7617, 0.0724], ["F", "2b", 0, 0, 0.5]], "relaxed_in": "r²SCAN", "starting_structure": "a calculated one from the Materials Project"}, "values": {"has_imaginary_modes": false, "highest_frequency_cm-1": 1046, "optical_frequencies_at_gamma_cm-1": [89, 90, 90, 102, 105, 110, 113, 113, 120, 130, 130, 131, 153, 156, 159, 162, 162, 164, 174, 174, 180, 184, 186, 186, 186, 196, 203, 203, 217, 217, 221, 223, 235, 235, 238, 249, 249, 250, 251, 260, 275, 275, 278, 283, 283, 306, 312, 312, 323, 332, 332, 385, 388, 395, 395, 420, 424, 447, 447, 492, 496, 509, 509, 524, 526, 541, 541, 553, 572, 572, 576, 868, 870, 878, 878, 907, 907, 914, 918, 932, 938, 940, 940, 975, 975, 983, 986], "highest_longitudinal_frequency_at_gamma_cm-1": 1042, "frequencies_at_zone_boundary_cm-1": {"q = (1/2, 1/2, 0)": [51, 54, 73, 74, 85, 99, 100, 105, 106, 112, 116, 119, 119, 129, 138, 145, 148, 152, 158, 162, 167, 170, 173, 177, 186, 187, 189, 193, 194, 201, 203, 216, 217, 225, 231, 232, 237, 243, 243, 252, 257, 263, 268, 279, 284, 287, 290, 304, 305, 313, 313, 328, 336, 345, 381, 383, 397, 404, 420, 422, 442, 446, 492, 495, 516, 522, 526, 531, 544, 546, 567, 573, 575, 579, 868, 869, 880, 881, 904, 915, 918, 919, 932, 935, 942, 945, 974, 985, 999, 1019], "q = (0, 0, 1) ≡ (1, 0, 0)": [64, 72, 73, 73, 82, 91, 101, 101, 114, 115, 115, 117, 131, 141, 141, 141, 144, 154, 154, 158, 170, 171, 171, 178, 178, 182, 188, 191, 191, 208, 208, 211, 214, 221, 223, 223, 242, 251, 251, 252, 254, 273, 273, 277, 280, 291, 295, 306, 306, 306, 313, 319, 339, 339, 380, 390, 390, 410, 417, 417, 437, 443, 498, 498, 507, 520, 532, 532, 539, 545, 575, 575, 575, 579, 870, 870, 880, 880, 894, 916, 916, 920, 933, 933, 936, 944, 985, 985, 994, 1022], "q = (1/2, 0, 1/2)": [72, 84, 90, 94, 99, 103, 107, 112, 114, 117, 121, 126, 129, 138, 141, 144, 148, 152, 160, 164, 171, 176, 181, 186, 188, 191, 200, 205, 209, 213, 217, 227, 232, 234, 242, 249, 252, 255, 261, 266, 271, 276, 279, 283, 290, 294, 298, 300, 302, 307, 310, 315, 319, 323, 387, 391, 395, 401, 414, 425, 432, 442, 501, 502, 508, 510, 531, 539, 540, 549, 552, 560, 561, 571, 869, 871, 871, 873, 907, 911, 915, 918, 942, 943, 948, 953, 964, 989, 994, 1040]}, "dispersion_cm-1": {"(ζ, 0, 0)": {"ζ = 0": [0, 0, 0, 89, 90, 90, 102, 105, 110, 113, 113, 120, 130, 130, 131, 153, 156, 159, 162, 163, 164, 174, 180, 182, 184, 186, 186, 187, 196, 203, 211, 217, 220, 221, 223, 235, 238, 244, 249, 250, 251, 258, 260, 275, 278, 283, 283, 306, 311, 312, 323, 330, 332, 352, 385, 388, 395, 395, 419, 424, 447, 448, 492, 496, 509, 524, 526, 530, 541, 553, 567, 572, 574, 576, 868, 870, 878, 881, 907, 914, 918, 921, 932, 938, 940, 951, 975, 983, 986, 1024], "ζ = 1/2*": [43, 44, 78, 82, 84, 86, 96, 103, 110, 113, 116, 119, 125, 135, 136, 145, 148, 154, 159, 161, 167, 172, 176, 179, 182, 185, 187, 190, 196, 200, 205, 216, 217, 221, 228, 232, 240, 242, 251, 255, 257, 264, 268, 276, 281, 287, 288, 298, 309, 313, 315, 325, 337, 347, 380, 388, 393, 404, 419, 421, 442, 446, 495, 496, 509, 521, 528, 533, 542, 547, 570, 574, 576, 577, 868, 870, 879, 881, 901, 915, 917, 921, 932, 935, 939, 948, 978, 984, 992, 1023], "ζ = 1": [64, 72, 73, 73, 82, 91, 101, 101, 114, 115, 115, 117, 131, 141, 141, 141, 144, 154, 154, 158, 170, 171, 171, 178, 178, 182, 188, 191, 191, 208, 208, 211, 214, 221, 223, 223, 242, 251, 251, 252, 254, 273, 273, 277, 280, 291, 295, 306, 306, 306, 313, 319, 339, 339, 380, 390, 390, 410, 417, 417, 437, 443, 498, 498, 507, 520, 532, 532, 539, 545, 575, 575, 575, 579, 870, 870, 880, 880, 894, 916, 916, 920, 933, 933, 936, 944, 985, 985, 994, 1022]}, "(ζ, ζ, 0)": {"ζ = 0": [0, 0, 0, 89, 90, 90, 102, 105, 110, 113, 113, 120, 130, 130, 131, 153, 156, 159, 162, 163, 164, 174, 180, 182, 184, 186, 186, 187, 196, 203, 211, 217, 220, 221, 223, 235, 238, 244, 249, 250, 251, 258, 260, 275, 278, 283, 283, 306, 311, 312, 323, 330, 332, 352, 385, 388, 395, 395, 419, 424, 447, 448, 492, 496, 509, 524, 526, 530, 541, 553, 567, 572, 574, 576, 868, 870, 878, 881, 907, 914, 918, 921, 932, 938, 940, 951, 975, 983, 986, 1024], "ζ = 1/4*": [32, 32, 59, 83, 87, 90, 99, 104, 106, 113, 116, 120, 129, 130, 135, 149, 151, 156, 157, 163, 167, 169, 176, 182, 183, 187, 188, 191, 193, 201, 207, 216, 219, 224, 229, 233, 236, 242, 245, 249, 257, 262, 266, 273, 282, 285, 288, 301, 309, 312, 319, 330, 334, 349, 383, 384, 396, 400, 420, 423, 445, 447, 492, 496, 513, 523, 525, 531, 542, 550, 567, 573, 574, 577, 868, 870, 879, 881, 906, 915, 918, 920, 932, 937, 941, 948, 974, 985, 992, 1022], "ζ = 1/2": [51, 54, 73, 74, 85, 99, 100, 105, 106, 112, 116, 119, 119, 129, 138, 145, 148, 152, 158, 162, 167, 170, 173, 177, 186, 187, 189, 193, 194, 201, 203, 216, 217, 225, 231, 232, 237, 243, 243, 252, 257, 263, 268, 279, 284, 287, 290, 304, 305, 313, 313, 328, 336, 345, 381, 383, 397, 404, 420, 422, 442, 446, 492, 495, 516, 522, 526, 531, 544, 546, 567, 573, 575, 579, 868, 869, 880, 881, 904, 915, 918, 919, 932, 935, 942, 945, 974, 985, 999, 1019]}, "(0, 0, ζ)": {"ζ = 0": [0, 0, 0, 90, 90, 90, 105, 109, 110, 113, 113, 130, 130, 130, 131, 153, 156, 159, 162, 162, 165, 174, 174, 183, 184, 186, 186, 186, 203, 203, 217, 217, 221, 222, 234, 235, 235, 249, 249, 250, 251, 259, 260, 275, 275, 283, 283, 306, 312, 312, 321, 332, 332, 346, 385, 388, 395, 395, 419, 424, 447, 447, 496, 498, 509, 509, 524, 540, 541, 541, 553, 572, 572, 579, 868, 871, 878, 878, 907, 907, 914, 924, 932, 940, 940, 975, 975, 983, 986, 1042], "ζ = 1/2*": [85, 85, 85, 92, 101, 101, 105, 107, 116, 116, 117, 123, 135, 135, 136, 146, 151, 151, 157, 160, 174, 177, 177, 190, 190, 192, 200, 208, 208, 214, 222, 226, 233, 233, 241, 252, 252, 253, 263, 267, 267, 269, 281, 290, 290, 293, 299, 301, 301, 302, 312, 312, 320, 324, 387, 393, 393, 401, 415, 430, 430, 437, 503, 503, 505, 510, 531, 539, 539, 548, 554, 560, 560, 571, 869, 871, 871, 873, 907, 911, 911, 921, 942, 942, 947, 955, 968, 989, 989, 1043], "ζ = 1": [64, 72, 73, 73, 82, 91, 101, 101, 114, 115, 115, 117, 131, 141, 141, 141, 144, 154, 154, 158, 170, 171, 171, 178, 178, 182, 188, 191, 191, 208, 208, 211, 214, 221, 223, 223, 242, 251, 251, 252, 254, 273, 273, 277, 280, 291, 295, 306, 306, 306, 313, 319, 339, 339, 380, 390, 390, 410, 417, 417, 437, 443, 498, 498, 507, 520, 532, 532, 539, 545, 575, 575, 575, 579, 870, 870, 880, 880, 894, 916, 916, 920, 933, 933, 936, 944, 985, 985, 994, 1022]}}, "density_of_states": {"bin_width_cm-1": 100, "percent_of_modes": [6, 24, 22, 11, 7, 12, 0, 0, 5, 12, 1]}, "mean_frequency_cm-1": 393, "mean_frequency_by_element_cm-1": {"Na": 182, "Tm": 140, "Si": 605, "O": 477, "F": 273}, "debye_temperature_of_the_mean_frequency_K": 754, "widest_gap_cm-1": 289, "branch_groups": [{"branches": 54, "range_cm-1": [0, 352], "kinetic_energy_percent": {"O": 38, "Na": 27, "Tm": 22}}, {"branches": 8, "range_cm-1": [379, 448], "kinetic_energy_percent": {"O": 91}}, {"branches": 12, "range_cm-1": [492, 579], "kinetic_energy_percent": {"O": 75, "Si": 23}}, {"branches": 4, "range_cm-1": [868, 881], "kinetic_energy_percent": {"O": 95}}, {"branches": 4, "range_cm-1": [894, 925], "kinetic_energy_percent": {"O": 62, "Si": 37}}, {"branches": 7, "range_cm-1": [932, 999], "kinetic_energy_percent": {"O": 58, "Si": 41}}, {"branches": 1, "range_cm-1": [1019, 1046], "kinetic_energy_percent": {"O": 59, "Si": 40}}], "zero_point_energy_meV_per_atom": 73.1, "vibrational_free_energy_meV_per_atom": {"50 K": 73, "100 K": 71, "200 K": 62, "298 K": 45, "600 K": -41, "1000 K": -210}, "vibrational_entropy_J_per_K_mol_atoms": {"50 K": 1.2, "100 K": 5.0, "200 K": 13.1, "298 K": 19.8, "600 K": 34.2, "1000 K": 46.2}, "isochoric_heat_capacity_J_per_K_mol_atoms": {"50 K": 3.0, "100 K": 8.4, "200 K": 14.9, "298 K": 18.3, "600 K": 22.6, "1000 K": 24.0}, "isochoric_specific_heat_at_298_K_J_per_g_K": 0.467, "mean_on_site_force_constant_N_per_m": {"Na": 51, "Tm": 254, "Si": 768, "O": 285, "F": 93}, "rms_displacement_along_one_axis_at_298_K_Å": {"Na": 0.121, "Tm": 0.065, "Si": 0.063, "O": 0.086, "F": 0.097}, "rms_displacement_along_one_axis_at_0_K_Å": {"Na": 0.068, "Tm": 0.03, "Si": 0.04, "O": 0.057, "F": 0.061}, "rms_displacement_by_axis_at_298_K_Å": {"Na": {"c": 0.152, "perpendicular to c": 0.101}, "Tm": {"c": 0.067, "perpendicular to c": 0.063}, "Si": {"c": 0.06, "perpendicular to c": 0.065}, "O": {"c": 0.087, "perpendicular to c": 0.085}, "F": {"c": 0.108, "perpendicular to c": 0.092}}}, "ground_state": {"method": "r²SCAN", "program": "our DFT code", "energy_above_hull_meV_per_atom": 7, "magnetic_order_without_4f_moments": "none"}, "notes_on_the_results": {"notes": ["The zone's boundary is listed only where a wave doubles the cell. The softest mode there has 68% of its kinetic energy on Tm and 18% on O, and moves the atoms mostly along c. Na moves furthest."]}, "run_times": {"this_property": ["Our DFT code, r²SCAN single point, 47 runs (30 atoms, 24 k-points): 19 to 34 s each on 4 vCPUs (AMD EPYC), summing to 21 min.", "Our DFT code, r²SCAN single point, 159 runs (60 atoms, 12 k-points): 13 to 57 s each on 16 vCPUs, summing to 58 min.", "Our DFT code, r²SCAN DFPT permittivity and Born charges with their ground state (30 atoms, 24 k-points): 1.7 min on 16 vCPUs (AMD EPYC).", "phonopy, phonon spectrum and thermal properties from given force constants (30 atoms): 38 s on 4 vCPUs (Intel Xeon).", "phonopy, phonon density of states from given force constants (30 atoms): 15 s on 4 vCPUs (Intel Xeon).", "phonopy, phonon dispersion from given force constants (30 atoms): 3 s on 4 vCPUs (Intel Xeon).", "Together these used 17 vCPU-hours."]}}